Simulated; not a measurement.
{"formula": "USb2S6", "space_group": "C2/m", "property": "effective masses", "method": {"name": "r²SCAN+rVV10 without spin–orbit coupling or phonons, as the bare bands' conductivity masses, averaged over each edge's carriers at 300 K", "program": "The DFT code and BoltzTraP2 26.3.1"}, "notes": ["A carrier's mass is the harmonic mean over directions.", "The distance to the next band is the least at one k-point, among the states within 0.1 eV of the edge.", "Values are capped at 50 mₑ. A heavier mass is only rough, and the interpolation's noise can make it far too light.", "In reality an actinide's 5f bands are much changed by spin–orbit coupling and by correlation, which are left out, so the figures for any edge that is made of them are only a rough guide.", "Coordinates of k are in the reciprocal axes of the conventional cell.", "The remaining notes are on the crystal's structure and ground state.", "The ground state's two gaps alone don't show whether spin–orbit coupling has inverted the bands.", "Without spin–orbit coupling, a narrow gap in r²SCAN+rVV10 of a compound of Sb, Te, Hg or Tl can be too wide as well as too narrow.", "With spin–orbit coupling a gap in r²SCAN+rVV10 is usually too narrow, unless the bands are inverted, so it needn't be nearer the real one than the gap without."], "caution": "Some of these results are doubtful; see the notes after them.", "values": {"electron_mass_mₑ": 3.2, "electron_masses_by_direction_mₑ": {"along b": 1.2, "at 3° from c": 9.7, "at 3° from the normal to the bc plane": "over 50"}, "electron_mass_within_layers_mₑ": 2.3, "electron_density_of_states_mass_mₑ": 6.0, "effective_density_of_conduction_states_at_300_K_per_cm3": 3.7e+20, "conduction_bottom_at": "zone-boundary point k = (0.5, 0.5, −0.5)", "distance_to_the_next_conduction_band_eV": 0.0, "hole_mass_mₑ": 5.4, "hole_masses_by_direction_mₑ": {"along b": 2.4, "at 21° from the normal to the ab plane": 9.8, "along [10−1]": 42}, "hole_mass_within_layers_mₑ": 3.9, "hole_density_of_states_mass_mₑ": 9.0, "effective_density_of_valence_states_at_300_K_per_cm3": 6.7e+20, "valence_top_at": "Γ", "distance_to_the_next_valence_band_eV": 0.1}, "structure": {"cell": {"a": 17.676, "b": 3.93, "c": 6.773, "beta": 94.27}, "sites": [["U", "2a", 0, 0, 0], ["Sb", "4i", 0.3406, 0, 0.5602], ["S", "4i", 0.1337, 0, 0.1549], ["S", "4i", 0.2118, 0, 0.6845], ["S", "4i", 0.4687, 0, 0.2257]], "relaxed_in": "r²SCAN+rVV10", "starting_structure": "a calculated one from the Alexandria database"}, "ground_state": {"method": "r²SCAN+rVV10", "program": "dft", "energy_above_hull_meV_per_atom": 125, "magnetic_order": "none"}, "notes_on_the_results": {"notes": ["Electrons, whose edge lies at the zone-boundary point k = (0.5, 0.5, −0.5): 1.22 mₑ along b, 9.67 at 3° from c and 60 at 3° from the normal to the bc plane, with a harmonic mean of 3.20. Within the layers the mass runs from 1.22 mₑ along b to 24.8 at 18° from [101], with a harmonic mean of 2.33. Their density-of-states mass, with all bands and valleys, is 5.96 mₑ. At the edge's own wavevector, the next band lies 0.18 eV higher. Among the states within 0.1 eV of the edge, that vertical distance falls to zero.", "With spin–orbit coupling the valence top is at the zone-boundary point k = (1, 0, 0), so the holes' masses may differ from these."], "on_the_method": {"known_error": "We have no test on bands as narrow as its electrons' and holes', whose masses depend strongly on the functional, and whose real carriers often hop as small polarons."}}, "run_times": {"this_property": ["r²SCAN+rVV10 single point with band energies, 5 runs (9 atoms, 135 k-points): from 6 s to 13 s (both of those: bands at 320 k-points) on 16 vCPUs, summing to 50 s.", "r²SCAN+rVV10 single point with band energies (9 atoms, 135 k-points, bands at 1 k-point): 18 s on 4 vCPUs (Intel Xeon).", "BoltzTraP2, band interpolation and Boltzmann transport (9 atoms, 6 bands, 595 irreducible k-points): 5 s on 4 vCPUs (AMD EPYC).", "Together these used 15 vCPU-minutes."]}}